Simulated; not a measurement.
{"material": "amorphous Ga₀.₆Si₀.₄O₁.₇ on 4H-SiC", "family": "amorphous insulators on GaN and silicon carbide", "design": {"channel": "4H-SiC", "host": "Ga", "guest": "Si", "share": 0.4, "nitrogen": 0}, "what": "one periodic stack of amorphous Ga₀.₆Si₀.₄O₁.₇ and 4H-SiC(0001), with two interfaces", "formula": "Ga24C120H24O80Si136", "method": "Quenched from the melt with the learned potential PET-MAD, and partly relaxed in r²SCAN with the channel's inner planes held. The barriers use this stack's line-up, HSE06 edges for the channel, and dielectric-dependent PBE0 edges for the vibrating glass. The channel is two mirrored halves, whose backs are capped with hydrogen and face each other across a gap.", "check_against_measurements": {"summary": "Barriers for holes were compared with 18 photoemission values from three groups, mostly of simple oxides on GaN. A change of insulator within one group's values was 0.63 eV off, against 1.03 eV for predicting no change, but among the metal oxides alone it was hardly better than predicting no change. Barriers for electrons failed the same check (1.6 eV off, no better than no change), and oxynitrides, the interface's own dipole and the other properties are unchecked.", "properties": {"barrier for holes": {"bar": "missed, with an error in a change of 0.63 eV, where 0.5 was allowed and predicting no change gives 1.03", "least_change_taken_as_resolved": "0.65 eV"}}, "failed": {"barrier for electrons": "an error in a change of 1.63 eV, against a bar of 0.50 and 1.60 for predicting no change"}}, "known_limit": "Against 12 measured cases on GaN and SiC, ten of this method's conduction edges were within about 0.8 eV, as often high as low. MgO's was about 3 eV too low, and that of an oxide of Al and Ti 1.5 eV too high. So a change in the barrier for electrons between insulators was no better than predicting none.", "caveats": ["By our own rule, a cell is partly crystallised if its cations' strongest Bragg peak is over half a perfect crystal's. Glassy ones have 0.15 to 0.4 of it, and some lie between.", "The hybrid's gaps of these glasses can miss those of real films by about 2 eV either way. Silica's is 9.9 eV against a measured 8.9 (Afanas'ev and Stesmans, 2000), and MgO's barriers on GaN are 2.3 eV for holes and 0.1 for electrons, against a measured 1.2 and 2.8 (Supardan and colleagues, 2019)."], "quench_ps": 13.8, "partly_crystallised": false, "strongest_bragg_peak_of_the_cations": 0.197, "barriers_ev": {"electrons": 0.453, "holes": 2.797}, "r2scan_gap_at_one_k_point_ev": 2.785, "largest_force_left_ev_angstrom": 0.101, "structure_from_learned_potential": {"lattice_angstrom": [[9.228, 5.328, 0.0], [-9.228, 5.328, 0.0], [0.0, 0.0, 47.015]], "sites_fractional": [["Si", 0.9988, 0.503, 0.5828], ["Si", 0.1622, 0.8343, 0.5816], ["Si", 0.9998, 0.0035, 0.5833], ["Si", 0.1669, 0.3345, 0.583], ["Si", 0.3265, 0.6697, 0.5845], ["Si", 0.3329, 0.1704, 0.5819], ["Si", 0.4988, 0.5079, 0.581], ["Si", 0.6666, 0.8385, 0.5832], ["Si", 0.5019, 0.0019, 0.5831], ["Si", 0.6654, 0.3332, 0.5808], ["Si", 0.8256, 0.6648, 0.5831], ["Si", 0.834, 0.1731, 0.5842], ["C", 0.1631, 0.6676, 0.5688], ["C", 0.3334, 0.0022, 0.5702], ["C", 0.1667, 0.1682, 0.5689], ["C", 0.3299, 0.5046, 0.57], ["C", 0.496, 0.8326, 0.5703], ["C", 0.4988, 0.3374, 0.569], ["C", 0.6667, 0.6725, 0.5686], ["C", 0.834, 0.0062, 0.5702], ["C", 0.6672, 0.1668, 0.5688], ["C", 0.8333, 0.5022, 0.5696], ["C", 0.9945, 0.8332, 0.5701], ["C", 0.9993, 0.3368, 0.5705], ["Si", 0.1661, 0.6663, 0.5291], ["Si", 0.3336, 0.0004, 0.5295], ["Si", 0.1666, 0.1668, 0.5291], ["Si", 0.3326, 0.5013, 0.5295], ["Si", 0.4989, 0.8327, 0.5298], ["Si", 0.4994, 0.3338, 0.529], ["Si", 0.6671, 0.6682, 0.529], ["Si", 0.8334, 0.0015, 0.5298], ["Si", 0.6671, 0.166, 0.5291], ["Si", 0.8339, 0.5008, 0.5292], ["Si", 0.9984, 0.8331, 0.5296], ["Si", 0.9994, 0.3336, 0.5297], ["C", 0.1667, 0.5, 0.5161], ["C", 0.3333, 0.8333, 0.5161], ["C", 0.1667, 1.0, 0.5161], ["C", 0.3333, 0.3333, 0.5161], ["C", 0.5, 0.6667, 0.5161], ["C", 0.5, 0.1667, 0.5161], ["C", 0.6667, 0.5, 0.5161], ["C", 0.8333, 0.8333, 0.5161], ["C", 0.6667, 1.0, 0.5161], ["C", 0.8333, 0.3333, 0.5161], ["C", 0.0, 0.6667, 0.5161], ["C", 0.0, 0.1667, 0.5161], ["Si", 0.1667, 0.5, 0.4758], ["Si", 0.3333, 0.8333, 0.4758], ["Si", 0.1667, 1.0, 0.4758], ["Si", 0.3333, 0.3333, 0.4758], ["Si", 0.5, 0.6667, 0.4758], ["Si", 0.5, 0.1667, 0.4758], ["Si", 0.6667, 0.5, 0.4758], ["Si", 0.8333, 0.8333, 0.4758], ["Si", 0.6667, 1.0, 0.4758], ["Si", 0.8333, 0.3333, 0.4758], ["Si", 0.0, 0.6667, 0.4758], ["Si", 0.0, 0.1667, 0.4758], ["C", 0.1667, 0.6667, 0.4624], ["C", 0.3333, 0.0, 0.4624], ["C", 0.1667, 0.1667, 0.4624], ["C", 0.3333, 0.5, 0.4624], ["C", 0.5, 0.8333, 0.4624], ["C", 0.5, 0.3333, 0.4624], ["C", 0.6667, 0.6667, 0.4624], ["C", 0.8333, 0.0, 0.4624], ["C", 0.6667, 0.1667, 0.4624], ["C", 0.8333, 0.5, 0.4624], ["C", 0.0, 0.8333, 0.4624], ["C", 0.0, 0.3333, 0.4624], ["Si", 0.1667, 0.6667, 0.4222], ["Si", 0.3333, 0.0, 0.4222], ["Si", 0.1667, 0.1667, 0.4222], ["Si", 0.3333, 0.5, 0.4222], ["Si", 0.5, 0.8333, 0.4222], ["Si", 0.5, 0.3333, 0.4222], ["Si", 0.6667, 0.6667, 0.4222], ["Si", 0.8333, 0.0, 0.4222], ["Si", 0.6667, 0.1667, 0.4222], ["Si", 0.8333, 0.5, 0.4222], ["Si", 0.0, 0.8333, 0.4222], ["Si", 0.0, 0.3333, 0.4222], ["C", 1.0, 0.5, 0.4089], ["C", 0.1667, 0.8333, 0.4089], ["C", 0.0, 0.0, 0.4089], ["C", 0.1667, 0.3333, 0.4089], ["C", 0.3333, 0.6667, 0.4089], ["C", 0.3333, 0.1667, 0.4089], ["C", 0.5, 0.5, 0.4089], ["C", 0.6667, 0.8333, 0.4089], ["C", 0.5, 1.0, 0.4089], ["C", 0.6667, 0.3333, 0.4089], ["C", 0.8333, 0.6667, 0.4089], ["C", 0.8333, 0.1667, 0.4089], ["Si", 1.0, 0.5, 0.3687], ["Si", 0.1667, 0.8333, 0.3687], ["Si", 0.0, 0.0, 0.3687], ["Si", 0.1667, 0.3333, 0.3687], ["Si", 0.3333, 0.6667, 0.3687], ["Si", 0.3333, 0.1667, 0.3687], ["Si", 0.5, 0.5, 0.3687], ["Si", 0.6667, 0.8333, 0.3687], ["Si", 0.5, 1.0, 0.3687], ["Si", 0.6667, 0.3333, 0.3687], ["Si", 0.8333, 0.6667, 0.3687], ["Si", 0.8333, 0.1667, 0.3687], ["C", 0.1667, 0.6667, 0.3552], ["C", 0.3333, 0.0, 0.3552], ["C", 0.1667, 0.1667, 0.3552], ["C", 0.3333, 0.5, 0.3552], ["C", 0.5, 0.8333, 0.3552], ["C", 0.5, 0.3333, 0.3552], ["C", 0.6667, 0.6667, 0.3552], ["C", 0.8333, 0.0, 0.3552], ["C", 0.6667, 0.1667, 0.3552], ["C", 0.8333, 0.5, 0.3552], ["C", 0.0, 0.8333, 0.3552], ["C", 0.0, 0.3333, 0.3552], ["H", 0.1667, 0.6667, 0.3325], ["H", 0.3333, 0.0, 0.3325], ["H", 0.1667, 0.1667, 0.3325], ["H", 0.3333, 0.5, 0.3325], ["H", 0.5, 0.8333, 0.3325], ["H", 0.5, 0.3333, 0.3325], ["H", 0.6667, 0.6667, 0.3325], ["H", 0.8333, 0.0, 0.3325], ["H", 0.6667, 0.1667, 0.3325], ["H", 0.8333, 0.5, 0.3325], ["H", 0.0, 0.8333, 0.3325], ["H", 0.0, 0.3333, 0.3325], ["Si", 0.9998, 0.499, 0.0009], ["Si", 0.1697, 0.8348, 0.9993], ["Si", 0.0017, 0.0008, 0.9992], ["Si", 0.1683, 0.3317, 0.0001], ["Si", 0.3316, 0.6635, 0.9994], ["Si", 0.338, 0.1695, 0.0], ["Si", 0.4998, 0.4986, 0.9999], ["Si", 0.6658, 0.8323, 0.0], ["Si", 0.4965, 0.9961, 0.9993], ["Si", 0.6635, 0.3316, 0.0002], ["Si", 0.8327, 0.6668, 0.0], ["Si", 0.8379, 0.1703, 0.9992], ["C", 0.1662, 0.6668, 0.0131], ["C", 0.334, 0.0001, 0.0135], ["C", 0.1686, 0.1658, 0.0132], ["C", 0.3338, 0.4987, 0.0133], ["C", 0.4989, 0.8318, 0.0129], ["C", 0.5017, 0.3348, 0.0141], ["C", 0.6662, 0.6663, 0.0132], ["C", 0.8334, 0.0012, 0.0129], ["C", 0.6663, 0.1647, 0.0118], ["C", 0.832, 0.4987, 0.0133], ["C", 0.0016, 0.833, 0.0124], ["C", 0.0019, 0.3336, 0.0135], ["Si", 0.1666, 0.6669, 0.0533], ["Si", 0.3333, 0.9999, 0.0534], ["Si", 0.167, 0.1664, 0.0533], ["Si", 0.3335, 0.4998, 0.0534], ["Si", 0.4997, 0.8331, 0.0532], ["Si", 0.5003, 0.3338, 0.0538], ["Si", 0.6664, 0.6665, 0.0534], ["Si", 0.8333, 0.0004, 0.0532], ["Si", 0.6664, 0.166, 0.053], ["Si", 0.8329, 0.4998, 0.0535], ["Si", 0.0006, 0.8334, 0.0531], ["Si", 0.0003, 0.3331, 0.0536], ["C", 0.1667, 0.5, 0.0668], ["C", 0.3333, 0.8333, 0.0668], ["C", 0.1667, 1.0, 0.0668], ["C", 0.3333, 0.3333, 0.0668], ["C", 0.5, 0.6667, 0.0668], ["C", 0.5, 0.1667, 0.0668], ["C", 0.6667, 0.5, 0.0668], ["C", 0.8333, 0.8333, 0.0668], ["C", 0.6667, 1.0, 0.0668], ["C", 0.8333, 0.3333, 0.0668], ["C", 0.0, 0.6667, 0.0668], ["C", 0.0, 0.1667, 0.0668], ["Si", 0.1667, 0.5, 0.1071], ["Si", 0.3333, 0.8333, 0.1071], ["Si", 0.1667, 1.0, 0.1071], ["Si", 0.3333, 0.3333, 0.1071], ["Si", 0.5, 0.6667, 0.1071], ["Si", 0.5, 0.1667, 0.1071], ["Si", 0.6667, 0.5, 0.1071], ["Si", 0.8333, 0.8333, 0.1071], ["Si", 0.6667, 1.0, 0.1071], ["Si", 0.8333, 0.3333, 0.1071], ["Si", 0.0, 0.6667, 0.1071], ["Si", 0.0, 0.1667, 0.1071], ["C", 0.1667, 0.6667, 0.1205], ["C", 0.3333, 0.0, 0.1205], ["C", 0.1667, 0.1667, 0.1205], ["C", 0.3333, 0.5, 0.1205], ["C", 0.5, 0.8333, 0.1205], ["C", 0.5, 0.3333, 0.1205], ["C", 0.6667, 0.6667, 0.1205], ["C", 0.8333, 0.0, 0.1205], ["C", 0.6667, 0.1667, 0.1205], ["C", 0.8333, 0.5, 0.1205], ["C", 0.0, 0.8333, 0.1205], ["C", 0.0, 0.3333, 0.1205], ["Si", 0.1667, 0.6667, 0.1607], ["Si", 0.3333, 0.0, 0.1607], ["Si", 0.1667, 0.1667, 0.1607], ["Si", 0.3333, 0.5, 0.1607], ["Si", 0.5, 0.8333, 0.1607], ["Si", 0.5, 0.3333, 0.1607], ["Si", 0.6667, 0.6667, 0.1607], ["Si", 0.8333, 0.0, 0.1607], ["Si", 0.6667, 0.1667, 0.1607], ["Si", 0.8333, 0.5, 0.1607], ["Si", 0.0, 0.8333, 0.1607], ["Si", 0.0, 0.3333, 0.1607], ["C", 1.0, 0.5, 0.1739], ["C", 0.1667, 0.8333, 0.1739], ["C", 0.0, 0.0, 0.1739], ["C", 0.1667, 0.3333, 0.1739], ["C", 0.3333, 0.6667, 0.1739], ["C", 0.3333, 0.1667, 0.1739], ["C", 0.5, 0.5, 0.1739], ["C", 0.6667, 0.8333, 0.1739], ["C", 0.5, 1.0, 0.1739], ["C", 0.6667, 0.3333, 0.1739], ["C", 0.8333, 0.6667, 0.1739], ["C", 0.8333, 0.1667, 0.1739], ["Si", 1.0, 0.5, 0.2142], ["Si", 0.1667, 0.8333, 0.2142], ["Si", 0.0, 0.0, 0.2142], ["Si", 0.1667, 0.3333, 0.2142], ["Si", 0.3333, 0.6667, 0.2142], ["Si", 0.3333, 0.1667, 0.2142], ["Si", 0.5, 0.5, 0.2142], ["Si", 0.6667, 0.8333, 0.2142], ["Si", 0.5, 1.0, 0.2142], ["Si", 0.6667, 0.3333, 0.2142], ["Si", 0.8333, 0.6667, 0.2142], ["Si", 0.8333, 0.1667, 0.2142], ["C", 0.1667, 0.6667, 0.2276], ["C", 0.3333, 0.0, 0.2276], ["C", 0.1667, 0.1667, 0.2276], ["C", 0.3333, 0.5, 0.2276], ["C", 0.5, 0.8333, 0.2276], ["C", 0.5, 0.3333, 0.2276], ["C", 0.6667, 0.6667, 0.2276], ["C", 0.8333, 0.0, 0.2276], ["C", 0.6667, 0.1667, 0.2276], ["C", 0.8333, 0.5, 0.2276], ["C", 0.0, 0.8333, 0.2276], ["C", 0.0, 0.3333, 0.2276], ["H", 0.1667, 0.6667, 0.2504], ["H", 0.3333, 0.0, 0.2504], ["H", 0.1667, 0.1667, 0.2504], ["H", 0.3333, 0.5, 0.2504], ["H", 0.5, 0.8333, 0.2504], ["H", 0.5, 0.3333, 0.2504], ["H", 0.6667, 0.6667, 0.2504], ["H", 0.8333, 0.0, 0.2504], ["H", 0.6667, 0.1667, 0.2504], ["H", 0.8333, 0.5, 0.2504], ["H", 0.0, 0.8333, 0.2504], ["H", 0.0, 0.3333, 0.2504], ["O", 0.8319, 0.1833, 0.6206], ["O", 0.0683, 0.3682, 0.823], ["O", 0.0835, 0.3892, 0.6695], ["Ga", 0.5087, 0.23, 0.6375], ["O", 0.0455, 0.9758, 0.8945], ["O", 0.3507, 0.0387, 0.9216], ["Si", 0.6438, 0.5695, 0.6363], ["Ga", 0.4754, 0.0642, 0.8863], ["O", 0.5225, 0.1308, 0.6666], ["Ga", 0.9241, 0.3431, 0.6491], ["Si", 0.1522, 0.6799, 0.6324], ["O", 0.9948, 0.0018, 0.9651], ["Ga", 0.3165, 0.4076, 0.9381], ["Ga", 0.6639, 0.0001, 0.6371], ["O", 0.9832, 0.4877, 0.9659], ["O", 0.378, 0.0816, 0.7426], ["O", 0.2324, 0.2708, 0.8388], ["Ga", 0.9941, 0.3515, 0.939], ["Si", 0.9547, 0.6912, 0.744], ["Si", 0.8857, 0.958, 0.896], ["O", 0.1958, 0.9233, 0.7013], ["O", 0.457, 0.8857, 0.7745], ["O", 0.7622, 0.4864, 0.8573], ["Ga", 0.3166, 0.6407, 0.9264], ["O", 0.5627, 0.0038, 0.8631], ["Ga", 0.5536, 0.0734, 0.7491], ["O", 0.7838, 0.8269, 0.9184], ["O", 0.1243, 0.071, 0.7383], ["O", 0.6714, 0.8521, 0.6176], ["O", 0.3321, 0.8097, 0.9176], ["O", 0.5064, 0.8755, 0.7218], ["Si", 0.3324, 0.9093, 0.9438], ["O", 0.9537, 0.6772, 0.7095], ["Ga", 0.6486, 0.9269, 0.7876], ["O", 0.8146, 0.928, 0.8651], ["O", 0.0131, 0.0122, 0.6176], ["O", 0.8936, 0.0965, 0.9135], ["O", 0.7903, 0.3453, 0.6724], ["O", 0.8308, 0.3176, 0.7939], ["O", 0.118, 0.7028, 0.6647], ["O", 0.7919, 0.0505, 0.813], ["O", 0.5164, 0.0108, 0.6178], ["O", 0.7458, 0.8387, 0.7137], ["O", 0.4777, 0.9848, 0.964], ["O", 0.0119, 0.5162, 0.62], ["Si", 0.2021, 0.3566, 0.684], ["Si", 0.2051, 0.9774, 0.734], ["Ga", 0.6892, 0.9628, 0.8473], ["O", 0.3743, 0.3415, 0.7633], ["O", 0.0704, 0.2616, 0.7671], ["O", 0.8548, 0.178, 0.9636], ["Si", 0.4735, 0.6222, 0.8267], ["O", 0.6617, 0.3347, 0.9646], ["Ga", 0.1597, 0.1681, 0.6352], ["O", 0.8839, 0.4253, 0.9169], ["O", 0.3455, 0.5104, 0.8024], ["O", 0.9222, 0.1225, 0.7165], ["O", 0.6605, 0.667, 0.6643], ["O", 0.3568, 0.1822, 0.9661], ["O", 0.721, 0.0574, 0.7576], ["O", 0.509, 0.5316, 0.6152], ["Ga", 0.5338, 0.4902, 0.6891], ["Ga", 0.6423, 0.6544, 0.936], ["O", 0.166, 0.3247, 0.617], ["O", 0.334, 0.1749, 0.6178], ["Si", 0.6601, 0.4651, 0.8304], ["O", 0.5947, 0.7537, 0.7614], ["O", 0.5889, 0.2389, 0.9045], ["O", 0.6722, 0.8325, 0.9649], ["O", 0.5902, 0.5594, 0.7257], ["Ga", 0.7231, 0.0123, 0.7153], ["O", 0.8229, 0.6561, 0.9651], ["Si", 0.639, 0.2455, 0.6891], ["O", 0.1889, 0.844, 0.9639], ["Si", 0.0617, 0.1823, 0.7353], ["O", 0.1845, 0.3334, 0.7195], ["O", 0.151, 0.8137, 0.616], ["O", 0.5572, 0.3281, 0.7049], ["Si", 0.6931, 0.7173, 0.7385], ["O", 0.5748, 0.4174, 0.6544], ["O", 0.4977, 0.4939, 0.9646], ["Ga", 0.2791, 0.4381, 0.7608], ["O", 0.1149, 0.8265, 0.7525], ["O", 0.7412, 0.5056, 0.7999], ["O", 0.3105, 0.6124, 0.7482], ["O", 0.1853, 0.2044, 0.6721], ["O", 0.8346, 0.7351, 0.7545], ["Si", 0.7786, 0.411, 0.7778], ["O", 0.6599, 0.1535, 0.714], ["Ga", 0.4848, 0.3021, 0.7422], ["Si", 0.2297, 0.4164, 0.8302], ["O", 0.3407, 0.5572, 0.8505], ["O", 0.5349, 0.2951, 0.8283], ["O", 0.9025, 0.5317, 0.7567], ["O", 0.3249, 0.6623, 0.9655], ["O", 0.6825, 0.5073, 0.9209], ["Ga", 0.3633, 0.2202, 0.8434], ["O", 0.7942, 0.6406, 0.6179], ["O", 0.3463, 0.2826, 0.9157], ["O", 0.4573, 0.5925, 0.9196], ["O", 0.7355, 0.9851, 0.6713], ["O", 0.9685, 0.8528, 0.6684], ["Ga", 0.802, 0.8528, 0.6751], ["O", 0.5856, 0.5669, 0.8333], ["O", 0.6292, 0.2882, 0.7611], ["O", 0.1712, 0.449, 0.9193], ["O", 0.3664, 0.4854, 0.6805], ["O", 0.6662, 0.3282, 0.6147], ["O", 0.3243, 0.0844, 0.8695], ["Ga", 0.7397, 0.4175, 0.8926], ["Si", 0.0582, 0.7906, 0.685], ["Ga", 0.937, 0.2346, 0.7978], ["O", 0.1645, 0.3321, 0.9653], ["Ga", 0.498, 0.2679, 0.9375], ["O", 0.5642, 0.7963, 0.8214], ["Si", 0.4479, 0.7713, 0.7492], ["Ga", 0.824, 0.501, 0.9471], ["O", 0.2936, 0.6737, 0.6195], ["Ga", 0.8369, 0.9939, 0.9478], ["Ga", 0.2265, 0.0952, 0.9032]]}, "structure_after_r2scan": {"lattice_angstrom": [[9.228, 5.328, 0.0], [-9.228, 5.328, 0.0], [0.0, 0.0, 47.015]], "sites_fractional": [["Si", 0.9991, 0.5004, 0.5826], ["Si", 0.162, 0.8319, 0.5817], ["Si", 0.9998, 0.0008, 0.5838], ["Si", 0.1668, 0.3318, 0.5834], ["Si", 0.3278, 0.6682, 0.5843], ["Si", 0.3337, 0.1676, 0.582], ["Si", 0.4989, 0.5042, 0.5816], ["Si", 0.6655, 0.8374, 0.5841], ["Si", 0.5009, 0.0007, 0.5823], ["Si", 0.6665, 0.3316, 0.5807], ["Si", 0.8252, 0.6617, 0.5833], ["Si", 0.8336, 0.1701, 0.5845], ["C", 0.1636, 0.6658, 0.5689], ["C", 0.3321, 0.9996, 0.5699], ["C", 0.167, 0.1663, 0.5692], ["C", 0.3304, 0.5022, 0.5704], ["C", 0.4963, 0.8316, 0.5702], ["C", 0.4992, 0.3351, 0.569], ["C", 0.6659, 0.6708, 0.5693], ["C", 0.8338, 0.0034, 0.5707], ["C", 0.6676, 0.1654, 0.5687], ["C", 0.834, 0.5005, 0.5695], ["C", 0.9942, 0.831, 0.5704], ["C", 0.9996, 0.3343, 0.5708], ["Si", 0.166, 0.666, 0.5291], ["Si", 0.3332, 0.9999, 0.5294], ["Si", 0.1668, 0.1665, 0.5294], ["Si", 0.3326, 0.5007, 0.5297], ["Si", 0.4991, 0.8324, 0.5298], ["Si", 0.4994, 0.3334, 0.5291], ["Si", 0.667, 0.6682, 0.5294], ["Si", 0.8333, 0.0009, 0.53], ["Si", 0.6674, 0.1658, 0.5291], ["Si", 0.8341, 0.5005, 0.5292], ["Si", 0.9982, 0.8326, 0.5297], ["Si", 0.9994, 0.3331, 0.5298], ["C", 0.1667, 0.5, 0.5161], ["C", 0.3333, 0.8333, 0.5161], ["C", 0.1667, 1.0, 0.5161], ["C", 0.3333, 0.3333, 0.5161], ["C", 0.5, 0.6667, 0.5161], ["C", 0.5, 0.1667, 0.5161], ["C", 0.6667, 0.5, 0.5161], ["C", 0.8333, 0.8333, 0.5161], ["C", 0.6667, 1.0, 0.5161], ["C", 0.8333, 0.3333, 0.5161], ["C", 0.0, 0.6667, 0.5161], ["C", 0.0, 0.1667, 0.5161], ["Si", 0.1667, 0.5, 0.4758], ["Si", 0.3333, 0.8333, 0.4758], ["Si", 0.1667, 1.0, 0.4758], ["Si", 0.3333, 0.3333, 0.4758], ["Si", 0.5, 0.6667, 0.4758], ["Si", 0.5, 0.1667, 0.4758], ["Si", 0.6667, 0.5, 0.4758], ["Si", 0.8333, 0.8333, 0.4758], ["Si", 0.6667, 1.0, 0.4758], ["Si", 0.8333, 0.3333, 0.4758], ["Si", 0.0, 0.6667, 0.4758], ["Si", 0.0, 0.1667, 0.4758], ["C", 0.1667, 0.6667, 0.4624], ["C", 0.3333, 0.0, 0.4624], ["C", 0.1667, 0.1667, 0.4624], ["C", 0.3333, 0.5, 0.4624], ["C", 0.5, 0.8333, 0.4624], ["C", 0.5, 0.3333, 0.4624], ["C", 0.6667, 0.6667, 0.4624], ["C", 0.8333, 0.0, 0.4624], ["C", 0.6667, 0.1667, 0.4624], ["C", 0.8333, 0.5, 0.4624], ["C", 0.0, 0.8333, 0.4624], ["C", 0.0, 0.3333, 0.4624], ["Si", 0.1667, 0.6667, 0.4222], ["Si", 0.3333, 0.0, 0.4222], ["Si", 0.1667, 0.1667, 0.4222], ["Si", 0.3333, 0.5, 0.4222], ["Si", 0.5, 0.8333, 0.4222], ["Si", 0.5, 0.3333, 0.4222], ["Si", 0.6667, 0.6667, 0.4222], ["Si", 0.8333, 0.0, 0.4222], ["Si", 0.6667, 0.1667, 0.4222], ["Si", 0.8333, 0.5, 0.4222], ["Si", 0.0, 0.8333, 0.4222], ["Si", 0.0, 0.3333, 0.4222], ["C", 1.0, 0.5, 0.4089], ["C", 0.1667, 0.8333, 0.4089], ["C", 0.0, 0.0, 0.4089], ["C", 0.1667, 0.3333, 0.4089], ["C", 0.3333, 0.6667, 0.4089], ["C", 0.3333, 0.1667, 0.4089], ["C", 0.5, 0.5, 0.4089], ["C", 0.6667, 0.8333, 0.4089], ["C", 0.5, 1.0, 0.4089], ["C", 0.6667, 0.3333, 0.4089], ["C", 0.8333, 0.6667, 0.4089], ["C", 0.8333, 0.1667, 0.4089], ["Si", 1.0, 0.5, 0.3687], ["Si", 0.1667, 0.8333, 0.3687], ["Si", 0.0, 0.0, 0.3687], ["Si", 0.1667, 0.3333, 0.3687], ["Si", 0.3333, 0.6667, 0.3687], ["Si", 0.3333, 0.1667, 0.3687], ["Si", 0.5, 0.5, 0.3687], ["Si", 0.6667, 0.8333, 0.3687], ["Si", 0.5, 1.0, 0.3687], ["Si", 0.6667, 0.3333, 0.3687], ["Si", 0.8333, 0.6667, 0.3687], ["Si", 0.8333, 0.1667, 0.3687], ["C", 0.1667, 0.6667, 0.3552], ["C", 0.3333, 0.0, 0.3552], ["C", 0.1667, 0.1667, 0.3552], ["C", 0.3333, 0.5, 0.3552], ["C", 0.5, 0.8333, 0.3552], ["C", 0.5, 0.3333, 0.3552], ["C", 0.6667, 0.6667, 0.3552], ["C", 0.8333, 0.0, 0.3552], ["C", 0.6667, 0.1667, 0.3552], ["C", 0.8333, 0.5, 0.3552], ["C", 0.0, 0.8333, 0.3552], ["C", 0.0, 0.3333, 0.3552], ["H", 0.1667, 0.6667, 0.3325], ["H", 0.3333, 0.0, 0.3325], ["H", 0.1667, 0.1667, 0.3325], ["H", 0.3333, 0.5, 0.3325], ["H", 0.5, 0.8333, 0.3325], ["H", 0.5, 0.3333, 0.3325], ["H", 0.6667, 0.6667, 0.3325], ["H", 0.8333, 0.0, 0.3325], ["H", 0.6667, 0.1667, 0.3325], ["H", 0.8333, 0.5, 0.3325], ["H", 0.0, 0.8333, 0.3325], ["H", 0.0, 0.3333, 0.3325], ["Si", 0.0008, 0.5002, 0.0018], ["Si", 0.1699, 0.8334, 0.9998], ["Si", 0.0021, 0.0003, 0.9991], ["Si", 0.1686, 0.3322, 1.0], ["Si", 0.3332, 0.6651, 0.9994], ["Si", 0.3391, 0.1706, 0.9999], ["Si", 0.5001, 0.4984, 1.0], ["Si", 0.6672, 0.8334, 0.9997], ["Si", 0.4977, 0.9971, 0.0001], ["Si", 0.6641, 0.3299, 0.001], ["Si", 0.8311, 0.6642, 0.9998], ["Si", 0.8388, 0.1702, 0.9994], ["C", 0.1677, 0.6667, 0.0135], ["C", 0.334, 0.0006, 0.0136], ["C", 0.1689, 0.1661, 0.0128], ["C", 0.3341, 0.4992, 0.013], ["C", 0.5001, 0.8321, 0.013], ["C", 0.5025, 0.3351, 0.0143], ["C", 0.6665, 0.6667, 0.013], ["C", 0.8346, 0.0013, 0.0129], ["C", 0.6675, 0.164, 0.0124], ["C", 0.8325, 0.4985, 0.0137], ["C", 0.0009, 0.8316, 0.012], ["C", 0.0027, 0.3341, 0.0136], ["Si", 0.167, 0.6669, 0.0535], ["Si", 0.3331, 0.0001, 0.0535], ["Si", 0.1671, 0.1665, 0.0531], ["Si", 0.3334, 0.4998, 0.0533], ["Si", 0.5, 0.833, 0.0533], ["Si", 0.5003, 0.3338, 0.0538], ["Si", 0.6664, 0.6665, 0.0533], ["Si", 0.8333, 0.0004, 0.0532], ["Si", 0.6667, 0.1656, 0.0532], ["Si", 0.8328, 0.4999, 0.0537], ["Si", 0.0003, 0.833, 0.053], ["Si", 0.0005, 0.3331, 0.0537], ["C", 0.1667, 0.5, 0.0668], ["C", 0.3333, 0.8333, 0.0668], ["C", 0.1667, 1.0, 0.0668], ["C", 0.3333, 0.3333, 0.0668], ["C", 0.5, 0.6667, 0.0668], ["C", 0.5, 0.1667, 0.0668], ["C", 0.6667, 0.5, 0.0668], ["C", 0.8333, 0.8333, 0.0668], ["C", 0.6667, 1.0, 0.0668], ["C", 0.8333, 0.3333, 0.0668], ["C", 0.0, 0.6667, 0.0668], ["C", 0.0, 0.1667, 0.0668], ["Si", 0.1667, 0.5, 0.1071], ["Si", 0.3333, 0.8333, 0.1071], ["Si", 0.1667, 1.0, 0.1071], ["Si", 0.3333, 0.3333, 0.1071], ["Si", 0.5, 0.6667, 0.1071], ["Si", 0.5, 0.1667, 0.1071], ["Si", 0.6667, 0.5, 0.1071], ["Si", 0.8333, 0.8333, 0.1071], ["Si", 0.6667, 1.0, 0.1071], ["Si", 0.8333, 0.3333, 0.1071], ["Si", 0.0, 0.6667, 0.1071], ["Si", 0.0, 0.1667, 0.1071], ["C", 0.1667, 0.6667, 0.1205], ["C", 0.3333, 0.0, 0.1205], ["C", 0.1667, 0.1667, 0.1205], ["C", 0.3333, 0.5, 0.1205], ["C", 0.5, 0.8333, 0.1205], ["C", 0.5, 0.3333, 0.1205], ["C", 0.6667, 0.6667, 0.1205], ["C", 0.8333, 0.0, 0.1205], ["C", 0.6667, 0.1667, 0.1205], ["C", 0.8333, 0.5, 0.1205], ["C", 0.0, 0.8333, 0.1205], ["C", 0.0, 0.3333, 0.1205], ["Si", 0.1667, 0.6667, 0.1607], ["Si", 0.3333, 0.0, 0.1607], ["Si", 0.1667, 0.1667, 0.1607], ["Si", 0.3333, 0.5, 0.1607], ["Si", 0.5, 0.8333, 0.1607], ["Si", 0.5, 0.3333, 0.1607], ["Si", 0.6667, 0.6667, 0.1607], ["Si", 0.8333, 0.0, 0.1607], ["Si", 0.6667, 0.1667, 0.1607], ["Si", 0.8333, 0.5, 0.1607], ["Si", 0.0, 0.8333, 0.1607], ["Si", 0.0, 0.3333, 0.1607], ["C", 1.0, 0.5, 0.1739], ["C", 0.1667, 0.8333, 0.1739], ["C", 0.0, 0.0, 0.1739], ["C", 0.1667, 0.3333, 0.1739], ["C", 0.3333, 0.6667, 0.1739], ["C", 0.3333, 0.1667, 0.1739], ["C", 0.5, 0.5, 0.1739], ["C", 0.6667, 0.8333, 0.1739], ["C", 0.5, 1.0, 0.1739], ["C", 0.6667, 0.3333, 0.1739], ["C", 0.8333, 0.6667, 0.1739], ["C", 0.8333, 0.1667, 0.1739], ["Si", 1.0, 0.5, 0.2142], ["Si", 0.1667, 0.8333, 0.2142], ["Si", 0.0, 0.0, 0.2142], ["Si", 0.1667, 0.3333, 0.2142], ["Si", 0.3333, 0.6667, 0.2142], ["Si", 0.3333, 0.1667, 0.2142], ["Si", 0.5, 0.5, 0.2142], ["Si", 0.6667, 0.8333, 0.2142], ["Si", 0.5, 1.0, 0.2142], ["Si", 0.6667, 0.3333, 0.2142], ["Si", 0.8333, 0.6667, 0.2142], ["Si", 0.8333, 0.1667, 0.2142], ["C", 0.1667, 0.6667, 0.2276], ["C", 0.3333, 0.0, 0.2276], ["C", 0.1667, 0.1667, 0.2276], ["C", 0.3333, 0.5, 0.2276], ["C", 0.5, 0.8333, 0.2276], ["C", 0.5, 0.3333, 0.2276], ["C", 0.6667, 0.6667, 0.2276], ["C", 0.8333, 0.0, 0.2276], ["C", 0.6667, 0.1667, 0.2276], ["C", 0.8333, 0.5, 0.2276], ["C", 0.0, 0.8333, 0.2276], ["C", 0.0, 0.3333, 0.2276], ["H", 0.1667, 0.6667, 0.2504], ["H", 0.3333, 0.0, 0.2504], ["H", 0.1667, 0.1667, 0.2504], ["H", 0.3333, 0.5, 0.2504], ["H", 0.5, 0.8333, 0.2504], ["H", 0.5, 0.3333, 0.2504], ["H", 0.6667, 0.6667, 0.2504], ["H", 0.8333, 0.0, 0.2504], ["H", 0.6667, 0.1667, 0.2504], ["H", 0.8333, 0.5, 0.2504], ["H", 0.0, 0.8333, 0.2504], ["H", 0.0, 0.3333, 0.2504], ["O", 0.8315, 0.1794, 0.6212], ["O", 0.064, 0.3217, 0.8265], ["O", 0.0915, 0.3791, 0.671], ["Ga", 0.5139, 0.2039, 0.6362], ["O", 0.0441, 0.9651, 0.8939], ["O", 0.3364, 0.03, 0.924], ["Si", 0.6429, 0.5467, 0.6364], ["Ga", 0.4654, 0.0225, 0.8902], ["O", 0.5561, 0.1157, 0.6649], ["Ga", 0.938, 0.3388, 0.6489], ["Si", 0.1554, 0.6766, 0.6321], ["O", 0.995, 0.001, 0.9648], ["Ga", 0.3166, 0.4038, 0.9365], ["Ga", 0.6588, 0.0012, 0.6389], ["O", 0.9861, 0.4923, 0.9666], ["O", 0.3859, 0.0615, 0.7434], ["O", 0.2435, 0.2367, 0.8382], ["Ga", 0.0088, 0.3644, 0.9414], ["Si", 0.9605, 0.6769, 0.7441], ["Si", 0.8754, 0.9223, 0.8961], ["O", 0.2017, 0.9104, 0.7015], ["O", 0.457, 0.8581, 0.7757], ["O", 0.7543, 0.4544, 0.8586], ["Ga", 0.3339, 0.6488, 0.9264], ["O", 0.5563, 0.9729, 0.8648], ["Ga", 0.5575, 0.0483, 0.7486], ["O", 0.7893, 0.7874, 0.9178], ["O", 0.1341, 0.0536, 0.7398], ["O", 0.665, 0.8533, 0.6185], ["O", 0.361, 0.8263, 0.9179], ["O", 0.5061, 0.8586, 0.7231], ["Si", 0.3347, 0.9094, 0.9454], ["O", 0.9589, 0.6655, 0.7096], ["Ga", 0.6453, 0.8993, 0.7886], ["O", 0.8028, 0.8864, 0.8651], ["O", 0.0142, 0.0089, 0.6181], ["O", 0.8667, 0.0564, 0.9117], ["O", 0.8087, 0.3415, 0.6738], ["O", 0.8527, 0.3071, 0.793], ["O", 0.1233, 0.6952, 0.6647], ["O", 0.783, 0.0243, 0.8144], ["O", 0.5126, 0.0143, 0.6172], ["O", 0.7398, 0.813, 0.7129], ["O", 0.4801, 0.9886, 0.965], ["O", 0.0158, 0.5125, 0.6201], ["Si", 0.2074, 0.3423, 0.6855], ["Si", 0.2132, 0.9598, 0.7346], ["Ga", 0.6804, 0.9299, 0.8487], ["O", 0.3863, 0.326, 0.7627], ["O", 0.0742, 0.2343, 0.7687], ["O", 0.8603, 0.1799, 0.9637], ["Si", 0.4692, 0.588, 0.8271], ["O", 0.6631, 0.3266, 0.9657], ["Ga", 0.1651, 0.1638, 0.6351], ["O", 0.8838, 0.4145, 0.918], ["O", 0.3388, 0.4771, 0.8028], ["O", 0.9253, 0.0936, 0.718], ["O", 0.6638, 0.6444, 0.6647], ["O", 0.3602, 0.1889, 0.966], ["O", 0.722, 0.0318, 0.7586], ["O", 0.5088, 0.5184, 0.616], ["Ga", 0.54, 0.468, 0.6893], ["Ga", 0.6428, 0.6365, 0.9366], ["O", 0.1636, 0.3185, 0.6176], ["O", 0.3372, 0.1673, 0.6182], ["Si", 0.6604, 0.434, 0.8304], ["O", 0.5962, 0.7291, 0.761], ["O", 0.584, 0.2062, 0.9062], ["O", 0.676, 0.836, 0.9645], ["O", 0.6051, 0.5349, 0.726], ["Ga", 0.7271, 0.9907, 0.7153], ["O", 0.8132, 0.6429, 0.9648], ["Si", 0.6574, 0.2323, 0.6893], ["O", 0.1889, 0.8366, 0.9646], ["Si", 0.0655, 0.1593, 0.7367], ["O", 0.1836, 0.3123, 0.7209], ["O", 0.1518, 0.81, 0.6163], ["O", 0.5616, 0.3009, 0.7043], ["Si", 0.6975, 0.6961, 0.7383], ["O", 0.571, 0.3932, 0.6545], ["O", 0.4966, 0.4944, 0.9647], ["Ga", 0.2823, 0.4138, 0.7611], ["O", 0.1225, 0.8082, 0.7529], ["O", 0.7509, 0.4823, 0.801], ["O", 0.3135, 0.5884, 0.7487], ["O", 0.1896, 0.1924, 0.6723], ["O", 0.8425, 0.7238, 0.7545], ["Si", 0.789, 0.3928, 0.7778], ["O", 0.672, 0.1369, 0.7144], ["Ga", 0.4979, 0.2855, 0.7423], ["Si", 0.2295, 0.3771, 0.8311], ["O", 0.339, 0.5185, 0.8513], ["O", 0.5406, 0.2626, 0.8267], ["O", 0.907, 0.5174, 0.7565], ["O", 0.3284, 0.6693, 0.9652], ["O", 0.6606, 0.4685, 0.9218], ["Ga", 0.3711, 0.1814, 0.8428], ["O", 0.7934, 0.6309, 0.618], ["O", 0.3423, 0.275, 0.9146], ["O", 0.4631, 0.5885, 0.919], ["O", 0.7351, 0.9698, 0.6719], ["O", 0.9706, 0.8417, 0.6691], ["Ga", 0.7987, 0.8345, 0.674], ["O", 0.5806, 0.5309, 0.8325], ["O", 0.6396, 0.2693, 0.7615], ["O", 0.179, 0.4597, 0.9196], ["O", 0.3733, 0.4695, 0.684], ["O", 0.6698, 0.3265, 0.6146], ["O", 0.3259, 0.0562, 0.8711], ["Ga", 0.7324, 0.3839, 0.8937], ["Si", 0.0617, 0.7801, 0.6851], ["Ga", 0.9361, 0.2034, 0.7991], ["O", 0.1642, 0.3356, 0.9647], ["Ga", 0.5004, 0.2649, 0.937], ["O", 0.5585, 0.7623, 0.8221], ["Si", 0.449, 0.748, 0.7498], ["Ga", 0.8195, 0.4884, 0.9477], ["O", 0.2974, 0.6726, 0.6194], ["Ga", 0.8379, 0.9968, 0.9483], ["Ga", 0.2244, 0.0853, 0.9026]]}, "definitions": "The barrier for holes is the channel's valence edge less the insulator's, and that for electrons is the insulator's conduction edge less the channel's. By our own rule, the glass's valence edge passes over one filled level for every 20 anions, which in oxides usually puts it 0.2 to 0.7 eV under the highest, and with nitrogen can put it further. Its conduction edge passes over up to as many empty levels that are spread over fewer than ten atoms.", "run_times": ["r²SCAN and HSE06 on the channel's crystal (8 atoms): 8 s on 16 vCPUs (Intel Xeon).", "melt, quench and vibrations of the glass with PET-MAD, 6 runs (116 atoms): 2,761 to 3,453 s each on 4 vCPUs (AMD EPYC).", "r²SCAN relaxation of the glass in the DFT code, 6 runs (116 atoms): 217 to 787 s each on 16 vCPUs (AMD EPYC, Intel Xeon).", "levels of the glass in the DFT code, once with HSE06 and twice with dielectric-dependent PBE0, 6 runs (116 atoms): 516 to 884 s each on 16 vCPUs (AMD EPYC, Intel Xeon).", "melt and quench of the insulator on the channel with PET-MAD, 10 runs (288 atoms): 755 to 1,846 s each on 16 vCPUs (AMD EPYC, Intel Xeon).", "r²SCAN relaxation of the stack in the DFT code, 10 runs (384 atoms): 167 to 517 s each on 16 vCPUs (AMD EPYC, Intel Xeon)."]}